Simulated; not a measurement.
{"formula": "CaRh2B2", "space_group": "I4/mmm", "property": "orbital make-up of the electronic states", "method": {"name": "r²SCAN, with Löwdin's projections of the states", "program": "our DFT code", "known_error": "In our tests on 61 crystals, our DFT code and VASP agreed within 0.05 eV on a centre and 1 point on a share nine times in ten, but another choice of orbitals often changes a share by 10 to 60% of itself, and typically moves a centre by 0.1 eV, or by 0.3 for an early metal's d and 0.7 for a metal's p."}, "notes": ["Our DFT code projects the states on free atoms' orbitals, made orthogonal by Löwdin's method, and our own script averages over energy, so counts and shares are approximate.", "A shell's centre is the mean energy of the middle 80% of its filled states, over all its element's atoms, and its marks are the means around their 10% and 90% points. Its count includes its share of the bonds, so a formally empty shell has one too.", "Energies are from the Fermi level, and states are counted down to −12 eV, or −17 for B 2p. A shell may have gaps between its marks, so its centre is a mean and needn't be a level. Weight in a distant band can pull a mark far out, and the centre too.", "Densities of states are of both spins, and are converged to about 5%, except beside narrow peaks and in dips. Those at the Fermi level are averaged over about 0.1 eV, so beside a steep edge they take in its tail.", "The rest of the states lies in shells that aren't named, such as most elements' outer s, or in no orbital, as between the atoms. Most metals' empty p shells aren't projected on, so their neighbours' counts and shares take in part of that weight.", "The empty d shell of Ca is projected on for the shares, and not for the counts.", "The d shell of Ca is wide enough to take in part of the neighbours' states, so its weight at the Fermi level can be too high."], "values": {"filled_shells": {"Rh 4d": {"electrons_per_atom": 8.2, "centre_eV": -3.78, "lower_mark_eV": -6.6, "upper_mark_eV": -1.7}, "B 2p": {"electrons_per_atom": 2.4, "centre_eV": -3.89, "lower_mark_eV": -6.1, "upper_mark_eV": -1.0}}, "states_at_the_fermi_level_per_eV_per_atom": 0.087, "mean_states_per_eV_per_atom_in_ranges_from_the_fermi_level": {"−1.5 to 0 eV": 0.3, "−0.3 to 0 eV": 0.09, "0 to 0.3 eV": 0.17, "0 to 1.5 eV": 0.36}, "shares_at_the_fermi_level_percent": {"B 2p": 41, "Rh 4d": 31, "Ca 3d": 18, "the rest": 10}, "states_at_the_fermi_level_per_eV_per_atom_of_its_element": {"Ca 3d": 0.08, "Rh 4d": 0.067, "B 2p": 0.089}}, "structure": {"cell": {"a": 3.859, "c": 9.822}, "sites": [["Ca", "2a", 0, 0, 0], ["Rh", "4d", 0, 0.5, 0.25], ["B", "4e", 0, 0, 0.3348]], "relaxed_in": "r²SCAN", "starting_structure": "a calculated one from the Alexandria database"}, "ground_state": {"method": "r²SCAN", "program": "our DFT code", "energy_above_hull_meV_per_atom": 65, "magnetic_order": "none"}, "notes_on_the_results": {"notes": ["Within 1.5 eV of the Fermi level the density of states, per eV and atom and averaged over about 0.1 eV, is highest (0.79) at +1.35 eV. Within 1.5 eV of the Fermi level it is lowest (0.067) at −0.05 eV.", "The remaining notes are on the crystal's structure and ground state.", "The crystal lies 65 meV per atom above another structure of this formula, a measured one (COD 7209444) in space group Fddd."]}, "run_times": {"this_property": ["Our DFT code, r²SCAN single point with density of states, 2 runs (5 atoms, 10×10×10 k-mesh, 18×18×18 k-mesh for the density of states): 39 to 40 s each on 4 vCPUs (Intel Xeon).", "Of these, the runs added for the analysis of the shells (methods run: r²SCAN) used 2.6 vCPU-minutes.", "Of these, the runs added for the analysis of the Fermi level (methods run: r²SCAN) used 2.7 vCPU-minutes.", "A calculation may also rest on runs that weren't added for it."]}}